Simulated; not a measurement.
{"formula": "HoZnSn2", "space_group": "P4/nmm", "property": "Mössbauer parameters", "of": {"nucleus": "119Sn"}, "method": {"name": "r²SCAN", "program": "our DFT code", "known_error": "In our tests its isomer shifts missed 27 measured ones by 0.12 mm/s on average, and its splittings were typically a quarter off, and too large for tin(II)."}, "notes": ["The parameters are for atoms at rest. Velocities are for the γ ray of 23.87 keV. The splitting has the sign of eQVzz, for the excited level's tabulated quadrupole moment Q of −132 mb (Stone, IAEA, INDC(NDS)-0833, 2021). A site's number counts its element's sites in the structure's order.", "The isomer shift is against CaSnO₃ or SnO₂, from the density at the nucleus by a straight line that is fitted to the measured shifts of 27 sites. How well it ranks similar crystals hasn't been tested. Any hyperfine field from the 4f moments of Ho is left out.", "Spin–orbit coupling is left out, which can move the gradients at and beside Sn. In our tests it moved some heavy elements' by next to nothing, and Bi's in Bi₂Se₃ by over half.", "The remaining notes are on the crystal's structure and ground state.", "Ho is calculated as trivalent, with its 4f electrons held in the core, so their moment and levels are left out. Its PAW file is pslibrary's, regenerated with an added f projector that was set by agreement with VASP.", "r²SCAN puts grey tin, the reference for Sn, about 0.1 eV per atom too far below white tin, the metal (against the real difference in Mehl et al., arXiv:2010.07168). So a metal's formation energy can be about 0.1 eV too high for each Sn atom, as our fit to measured intermetallics also finds, with a wide scatter. That changes its energy above the hull only where elemental Sn is a competing phase.", "The ground state's values with spin–orbit coupling are our DFT code's without it, plus the changes that VASP finds in r²SCAN, since our DFT code can't add it with our PAW files that hold 4f electrons in the core."], "structure": {"origin_choice": 2, "cell": {"a": 4.317, "c": 9.805}, "sites": [["Ho", "2c", 0.25, 0.25, 0.2493], ["Zn", "2a", 0.75, 0.25, 0], ["Sn", "2b", 0.75, 0.25, 0.5], ["Sn", "2c", 0.25, 0.25, 0.8202]], "relaxed_in": "r²SCAN", "starting_structure": "a calculated one from the Materials Project"}, "values": {"sites": {"Sn1": {"isomer_shift_mm_per_s": 2.14, "quadrupole_splitting_mm_per_s": 1.39, "Vzz_1e21_V_per_m2": -16.7, "asymmetry": 0, "Vzz_axis": "along c"}, "Sn2": {"isomer_shift_mm_per_s": 2.1, "quadrupole_splitting_mm_per_s": -1.4, "Vzz_1e21_V_per_m2": 16.9, "asymmetry": 0, "Vzz_axis": "along c"}}, "mean_isomer_shift_mm_per_s": 2.12}, "ground_state": {"method": "r²SCAN", "program": "our DFT code", "energy_above_hull_meV_per_atom": 29, "magnetic_order_without_4f_moments": "none"}, "notes_on_the_results": {"notes": ["By Löwdin's projections, Sn1's valence shell holds 1.42 s and 2.68 p electrons, of which the p orbital along the axis of Vzz holds 1.06 electrons, and the two across it 0.81 each on average; Sn2's valence shell holds 1.50 s and 3.29 p electrons, of which the p orbital along the axis of Vzz holds 1.00 electrons, and the two across it 1.14 each on average. These counts move charge from anions to cations, so they compare only between sites with like neighbours, and to about 0.03 electron. In our tests such counts followed large changes of a gradient, but not always those of about 10%. In a few test crystals an s electron was worth about +3.6 mm/s of shift, and a p electron −0.4."]}, "run_times": {"this_property": ["Our DFT code, r²SCAN single point with electric field gradients (8 atoms, 2,250 k-points): 16 s on 16 vCPUs (AMD EPYC).", "Our DFT code, r²SCAN single point with electric field gradients (8 atoms, 1,024 k-points): 21 s on 4 vCPUs (AMD EPYC).", "Our DFT code, r²SCAN single point (8 atoms, 486 k-points): 23 s on 4 vCPUs (AMD EPYC).", "Together these used 7.2 vCPU-minutes."]}}